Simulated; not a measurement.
{"material": "Pnma GeSe(001) on P-4m2 AlGaAs₂(001) [zincblende (100)]", "family": "junctions of semiconductors and insulators", "design": {"substrate": "AlGaAs2", "film": "GeSe", "fit": 1}, "method": "One abrupt interface between two stoichiometric slabs in vacuum, at 0 K, with the film strained to the substrate. Indices are on the axes of each space group's standard setting. Each crystal was relaxed beforehand in r²SCAN+rVV10 in VASP. The learned potential PET-MAD ranked its faces and endings, and with D3 chose the arrangement, and but for magnetic metals and some other magnets set the film's thinning and inner displacements and each slab's far face, which DFT holds as they are. r²SCAN+rVV10 in our DFT code (PAW, 480 eV, dipole correction) relaxed up to 6 Å on each side of the interface, and the same atoms of each slab alone, for up to three pairs of endings. The values are those of the pair with the highest work of separation less the cost of its two cuts, which is the potential's less what the bare slabs gain in DFT. Band edges are those of the unstrained bulk crystals in HSE06, plus any spin–orbit shift from r²SCAN in VASP, lined up by the atoms' potentials in each slab's middle, and followed to the interface along any field there.", "check_against_measurements": {"summary": "The valence offsets were compared with published measurements on 103 pairs, whatever face was measured, and the conduction offsets on 40, many of them derived from measured gaps. They were 0.91 and 0.93 eV off (root mean square). Half of the valence offsets were within 0.38 eV, but 19 missed by over 1 eV, and the worst by 3.9 eV. Sorted afterwards, those with a face that is said to be made neutral by a partly filled plane, or with a warning of a field, did no better than predicting no change, and those with a gap of over 6 eV were about 1.2 eV off. The work and the dipole are unchecked. About a fifth of the library was added after this comparison: most of its magnets, ordered alloys and semimetals, every crystal of over 24 atoms, and those with Pr, Nd or a noble gas.", "properties": {"valence offset": {"bar": "missed, with a mean error in a change of 0.92 eV, against a bar of 0.35 and 1.76 for predicting no change", "least_change_taken_as_resolved": "0.95 eV"}, "conduction offset": {"bar": "missed, with a mean error in a change of 0.70 eV, against a bar of 0.35 and 1.42 for predicting no change", "least_change_taken_as_resolved": "0.95 eV"}}}, "warnings": ["Under this face, AlGaAs₂'s ordered cell has planes with unlike shares of Ga and Al, where a random alloy's are alike. So its bare levels and the values belong to this ordering and ending, and needn't be the alloy's.", "AlGaAs₂ is a small ordered cell, which stands for a crystal whose mixed atoms are usually disordered. Its gap and band edges may differ from a random one's by a few tenths of an eV.", "Nothing tests how far the two crystals would react in time, or whether this interface could be grown. Other faces, endings or oxygen contents can give very different values."], "caution": "Some of these results are doubtful; see the notes after them.", "substrate": {"formula": "AlGaAs2", "space_group": "P-4m2", "lattice_lengths_A": [3.996, 3.996, 5.672], "face": "(001)", "cells_in_the_ending": 2, "outer_planes_before_relaxing": "Ga, As₂ at 1.4 Å, Al₂ at 2.8 Å", "on_the_relaxed_bare_face": "each element's outermost atom lies at a depth of 0.0 Å for Ga, 0.1 Å for As and 1.6 Å for Al", "hse06_gap_eV": 1.75, "r2scan_rvv10_gap_without_spin_orbit_coupling_eV": 1.46, "spin_orbit_coupling_included": true, "bare_ionisation_energy_eV": 5.21, "bare_electron_affinity_eV": 3.46}, "film": {"formula": "GeSe", "space_group": "Pnma", "lattice_lengths_A": [10.904, 3.785, 4.571], "face": "(001)", "cells_in_the_ending": 1, "outer_planes_before_relaxing": "Ge, Se₂ at 1.8 Å, Ge at 2.3 Å", "on_the_relaxed_bare_face": "each element's outermost atom lies at a depth of 0.0 Å for Ge and 1.2 Å for Se", "note": "The lattice lengths are the unstrained crystal's, and the bare levels the strained film's.", "hse06_gap_eV": 1.33, "r2scan_rvv10_gap_without_spin_orbit_coupling_eV": 1.04, "spin_orbit_coupling_included": true, "bare_ionisation_energy_eV": 4.85, "bare_electron_affinity_eV": 3.51}, "fit": "3 cells of GeSe(001) on 8 of AlGaAs₂(001), with [010] along [110], in 127.7 Å² and 248 atoms; the film is strained by +3.6% and −0.5% in the plane and −0.6% along its normal", "values": {"valence_offset_eV": 0.05, "conduction_offset_eV": -0.37, "work_of_separation_J_per_m2": 0.54, "shortest_distance_across_A": 2.39, "interface_dipole_eV": -0.31, "alignment": "between types I and II, as the two valence edges are nearly level"}, "standard_errors": {}, "definitions": {"valence_offset_eV": "The film's valence edge less the substrate's.", "conduction_offset_eV": "The film's conduction edge less the substrate's.", "work_of_separation_J_per_m2": "The energy to part the interface into two relaxed slabs, with the film still strained.", "shortest_distance_across_A": "The shortest distance between an atom of the substrate and one of the film.", "interface_dipole_eV": "How far joining raises the film's levels against the substrate's, from where a common vacuum level puts them."}, "search": ["the learned potential PET-MAD, with D3's dispersion, relaxed 32 placings, and has a work of separation of 0.47 J/m² for this one", "AlGaAs₂(001) is made neutral by a partly filled outer plane, and ends, before relaxing and in 2 cells of its face, in Ga, As₂ at 1.4 Å, Al₂ at 2.8 Å", "GeSe ends, before relaxing and in one cell of its face, in Ge, Se₂ at 1.8 Å, Ge at 2.3 Å", "AlGaAs₂'s indices are on its ordered cell's axes, and its (001) is the (100) face of its parent zincblende"], "other_endings": [], "bonding": "shortest distance across 2.39 Å (Se–Ga, the film's atom first); contacts within 1.17 times their covalent radii and 0.7 Å of both atoms' shortest: Se–Ga 1.6 per nm² at 2.39–2.48 Å, Ge–As 3.1 per nm² at 2.45–2.50 Å, Ge–Ga 3.9 per nm² at 2.50–2.79 Å", "structure": {"cell_A": [[7.992, 7.992, 0.0], [-7.992, 7.992, 0.0], [0.0, 0.0, 60.48]], "symbols": "Ga As As Al Al As As Ga Ga As As Al Al As As Ga Ga As As Al Al As As Ga Ga As As Al Al As As Ga Ga As As Al Al As As Ga Ga As As Al Al As As Ga Ga As As Al Al As As Ga Ga As As Al Al As As Ga Ga As As Al Al As As Ga Ga As As Al Al As As Ga Ga As As Al Al As As Ga Ga As As Al Al As As Ga Ga As As Al Al As As Ga Ga As As Al Al As As Ga Ga As As Al Al As As Ga Ga As As Al Al As As Ga Ge Se Se Ge Ge Se Se Ge Ge Se Se Ge Ge Se Se Ge Ge Se Se Ge Ge Se Se Ge Ge Se Se Ge Ge Se Se Ge Ge Se Se Ge Ge Se Se Ge Ge Se Se Ge Ge Se Se Ge Ge Se Se Ge Ge Se Se Ge Ge Se Se Ge Ge Se Se Ge Ge Se Se Ge Ge Se Se Ge Ge Se Se Ge Ge Se Se Ge Ge Se Se Ge Ge Se Se Ge Ge Se Se Ge Ge Se Se Ge Ge Se Se Ge Ge Se Se Ge Ge Se Se Ge Ge Se Se Ge Ge Se Se Ge Ge Se Se Ge", "substrate_atoms": 128, "positions_from_the_learned_potential_A": [[7.99, 7.99, 7.78], [0.0, 5.71, 7.83], [-0.0, 2.28, 7.83], [-2.0, 5.99, 9.32], [5.99, 9.99, 9.32], [2.0, 3.99, 10.76], [-2.0, 3.99, 10.76], [0.0, 0.0, 12.17], [0.0, 4.0, 12.17], [0.0, 5.99, 13.6], [0.0, 2.0, 13.6], [-2.0, 5.99, 15.01], [-2.0, 2.0, 15.01], [2.0, 4.0, 16.42], [-2.0, 4.0, 16.42], [0.0, 0.0, 17.85], [0.0, 4.0, 17.85], [0.0, 5.99, 19.27], [0.0, 2.0, 19.27], [-2.0, 5.99, 20.68], [-2.0, 2.0, 20.68], [2.0, 4.0, 22.1], [-2.0, 4.0, 22.1], [-0.01, 0.01, 23.57], [-0.02, 3.95, 23.52], [0.04, 5.96, 24.9], [-0.04, 2.02, 25.03], [-1.94, 6.06, 26.32], [5.99, 9.9, 26.53], [2.37, 4.01, 27.9], [-1.85, 4.15, 27.92], [0.34, 4.72, 28.9], [4.0, 11.99, 7.78], [-4.0, 9.7, 7.83], [-4.0, 6.28, 7.83], [-6.0, 9.99, 9.32], [2.0, 13.98, 9.32], [-1.99, 7.99, 10.76], [-6.0, 7.99, 10.76], [-4.0, 4.0, 12.17], [-4.0, 7.99, 12.17], [-4.0, 9.99, 13.6], [-4.0, 5.99, 13.6], [2.0, 2.0, 15.01], [-5.99, 5.99, 15.01], [-2.0, 7.99, 16.42], [-5.99, 7.99, 16.42], [-4.0, 4.0, 17.85], [-4.0, 7.99, 17.85], [-4.0, 9.99, 19.27], [-4.0, 5.99, 19.27], [2.0, 2.0, 20.68], [-5.99, 5.99, 20.68], [-2.0, 7.99, 22.1], [-5.99, 7.99, 22.1], [-3.98, 3.98, 23.51], [-3.99, 8.03, 23.53], [-4.04, 10.0, 24.99], [-3.93, 5.99, 24.91], [1.96, 2.03, 26.48], [-5.94, 6.15, 26.25], [-2.01, 8.09, 27.77], [-6.31, 7.94, 27.76], [-4.25, 7.6, 28.86], [4.0, 4.0, 7.78], [4.0, 9.7, 7.83], [3.99, 6.28, 7.83], [2.0, 9.99, 9.32], [2.0, 5.99, 9.32], [6.0, 7.99, 10.76], [1.99, 7.99, 10.76], [4.0, 4.0, 12.17], [4.0, 7.99, 12.17], [4.0, 9.99, 13.6], [4.0, 5.99, 13.6], [2.0, 9.99, 15.01], [2.0, 5.99, 15.01], [5.99, 7.99, 16.42], [2.0, 7.99, 16.42], [4.0, 4.0, 17.85], [4.0, 7.99, 17.85], [4.0, 9.99, 19.27], [4.0, 5.99, 19.27], [2.0, 9.99, 20.68], [2.0, 5.99, 20.68], [5.99, 7.99, 22.1], [2.0, 7.99, 22.1], [-3.98, 11.97, 23.53], [4.01, 8.0, 23.53], [4.04, 10.01, 24.97], [4.09, 5.99, 24.89], [1.91, 10.0, 26.13], [2.09, 5.75, 26.22], [6.21, 7.99, 28.05], [1.94, 7.89, 27.37], [3.93, 8.15, 28.71], [-0.0, 7.99, 7.78], [0.0, 13.7, 7.83], [-0.0, 10.27, 7.83], [-2.0, 13.98, 9.32], [-2.0, 9.99, 9.32], [2.0, 11.98, 10.76], [-2.0, 11.99, 10.76], [0.0, 7.99, 12.17], [0.0, 11.99, 12.17], [0.0, 13.99, 13.6], [0.0, 9.99, 13.6], [-2.0, 13.99, 15.01], [-2.0, 9.99, 15.01], [2.0, 11.99, 16.42], [-2.0, 11.99, 16.42], [0.0, 7.99, 17.85], [0.0, 11.99, 17.85], [0.0, 13.99, 19.27], [0.0, 9.99, 19.27], [-2.0, 13.99, 20.68], [-2.0, 9.99, 20.68], [2.0, 11.99, 22.1], [-2.0, 11.99, 22.1], [-0.01, 7.96, 23.5], [-0.02, 12.02, 23.5], [-0.02, 13.96, 24.97], [-0.11, 10.0, 24.85], [5.98, 6.05, 26.47], [-2.02, 10.17, 26.38], [2.02, 11.92, 27.67], [-2.31, 12.06, 27.89], [-0.13, 12.31, 28.7], [5.81, 7.28, 52.7], [7.85, 7.9, 51.32], [4.22, 8.86, 51.47], [1.67, 14.09, 50.92], [5.76, 9.98, 49.76], [0.18, 12.91, 49.23], [3.98, 11.76, 49.23], [6.37, 6.71, 48.59], [2.45, 10.63, 47.53], [-0.07, 15.81, 46.91], [4.21, 8.88, 46.83], [1.71, 14.04, 46.35], [5.71, 10.05, 45.12], [0.22, 12.87, 44.63], [3.92, 11.81, 44.56], [6.43, 6.65, 44.08], [2.42, 10.64, 42.84], [-0.07, 15.81, 42.36], [4.21, 8.88, 42.29], [1.71, 14.04, 41.8], [5.71, 10.05, 40.57], [0.22, 12.87, 40.09], [3.92, 11.81, 40.01], [6.43, 6.65, 39.53], [2.42, 10.64, 38.29], [-0.07, 15.81, 37.82], [4.21, 8.88, 37.74], [1.71, 14.04, 37.26], [5.71, 10.05, 36.03], [0.22, 12.87, 35.54], [3.87, 11.75, 35.5], [6.46, 6.69, 34.96], [2.22, 10.74, 33.85], [-0.08, 15.9, 33.24], [3.97, 8.88, 33.0], [1.68, 14.25, 32.38], [5.61, 10.02, 31.45], [-0.22, 13.42, 30.83], [3.7, 11.82, 31.11], [2.84, 10.35, 29.37], [3.14, 4.62, 52.7], [5.18, 5.24, 51.32], [1.56, 6.19, 51.47], [-1.0, 11.42, 50.92], [3.1, 7.32, 49.76], [-2.49, 10.24, 49.23], [1.32, 9.1, 49.23], [3.71, 4.04, 48.59], [-0.21, 7.96, 47.53], [-2.73, 13.15, 46.91], [1.54, 6.21, 46.83], [-0.95, 11.38, 46.35], [3.04, 7.38, 45.12], [-2.45, 10.21, 44.63], [1.26, 9.15, 44.56], [3.76, 3.98, 44.08], [-0.24, 7.97, 42.84], [-2.73, 13.15, 42.36], [1.54, 6.21, 42.29], [-0.95, 11.38, 41.8], [3.04, 7.38, 40.57], [-2.45, 10.21, 40.09], [1.26, 9.15, 40.01], [3.76, 3.98, 39.53], [-0.24, 7.97, 38.29], [-2.73, 13.15, 37.82], [1.54, 6.21, 37.74], [-0.95, 11.38, 37.26], [3.04, 7.38, 36.03], [-2.45, 10.21, 35.54], [1.2, 9.1, 35.45], [3.78, 4.06, 35.04], [-0.38, 8.07, 33.71], [5.2, 5.26, 33.3], [1.44, 6.24, 32.81], [-1.07, 11.58, 32.44], [2.79, 7.65, 31.2], [-2.68, 10.51, 30.95], [0.89, 9.23, 30.58], [0.09, 7.4, 28.91], [0.48, 1.95, 52.7], [2.52, 2.58, 51.32], [-1.11, 3.53, 51.47], [-3.66, 8.76, 50.92], [0.43, 4.65, 49.76], [-5.15, 7.58, 49.23], [-1.35, 6.44, 49.23], [1.04, 1.38, 48.59], [-2.88, 5.3, 47.53], [-5.4, 10.48, 46.91], [-1.12, 3.55, 46.83], [-3.61, 8.72, 46.35], [0.38, 4.72, 45.12], [-5.11, 7.55, 44.63], [-1.4, 6.48, 44.56], [1.1, 1.32, 44.08], [-2.9, 5.31, 42.84], [-5.4, 10.48, 42.36], [-1.12, 3.55, 42.29], [-3.61, 8.72, 41.8], [0.38, 4.72, 40.57], [-5.11, 7.55, 40.09], [-1.4, 6.48, 40.01], [1.1, 1.32, 39.53], [-2.9, 5.31, 38.29], [-5.4, 10.48, 37.82], [-1.12, 3.55, 37.74], [-3.61, 8.72, 37.26], [0.38, 4.72, 36.03], [-5.11, 7.55, 35.54], [-1.41, 6.48, 35.39], [1.12, 1.35, 35.0], [-3.03, 5.35, 33.78], [2.55, 2.64, 33.37], [-1.2, 3.51, 33.15], [-3.56, 9.02, 32.66], [-0.12, 4.93, 31.41], [-5.27, 8.17, 31.05], [-1.85, 6.57, 31.16], [-3.29, 5.39, 29.51]], "relaxed_positions_A": [[7.99, 7.99, 7.78], [0.0, 5.71, 7.83], [-0.0, 2.28, 7.83], [-2.0, 5.99, 9.32], [5.99, 9.99, 9.32], [2.0, 3.99, 10.76], [-2.0, 3.99, 10.76], [0.0, 0.0, 12.17], [0.0, 4.0, 12.17], [0.0, 5.99, 13.6], [0.0, 2.0, 13.6], [-2.0, 5.99, 15.01], [-2.0, 2.0, 15.01], [2.0, 4.0, 16.42], [-2.0, 4.0, 16.42], [0.0, 0.0, 17.85], [0.0, 4.0, 17.85], [0.0, 5.99, 19.27], [0.0, 2.0, 19.27], [-2.0, 5.99, 20.68], [-2.0, 2.0, 20.68], [2.0, 4.0, 22.1], [-2.0, 4.0, 22.1], [-0.0, 0.01, 23.56], [-0.02, 3.95, 23.51], [0.03, 5.95, 24.9], [-0.04, 2.01, 25.02], [-1.94, 6.06, 26.34], [5.97, 9.89, 26.52], [2.39, 3.99, 27.92], [-1.85, 4.13, 27.92], [0.35, 4.69, 28.89], [4.0, 11.99, 7.78], [-4.0, 9.7, 7.83], [-4.0, 6.28, 7.83], [-6.0, 9.99, 9.32], [2.0, 13.98, 9.32], [-1.99, 7.99, 10.76], [-6.0, 7.99, 10.76], [-4.0, 4.0, 12.17], [-4.0, 7.99, 12.17], [-4.0, 9.99, 13.6], [-4.0, 5.99, 13.6], [2.0, 2.0, 15.01], [-5.99, 5.99, 15.01], [-2.0, 7.99, 16.42], [-5.99, 7.99, 16.42], [-4.0, 4.0, 17.85], [-4.0, 7.99, 17.85], [-4.0, 9.99, 19.27], [-4.0, 5.99, 19.27], [2.0, 2.0, 20.68], [-5.99, 5.99, 20.68], [-2.0, 7.99, 22.1], [-5.99, 7.99, 22.1], [-3.98, 3.99, 23.51], [-3.99, 8.03, 23.53], [-4.04, 10.0, 24.98], [-3.94, 5.99, 24.92], [1.96, 2.02, 26.46], [-5.95, 6.17, 26.25], [-2.01, 8.11, 27.78], [-6.34, 7.96, 27.77], [-4.26, 7.61, 28.87], [4.0, 4.0, 7.78], [4.0, 9.7, 7.83], [3.99, 6.28, 7.83], [2.0, 9.99, 9.32], [2.0, 5.99, 9.32], [6.0, 7.99, 10.76], [1.99, 7.99, 10.76], [4.0, 4.0, 12.17], [4.0, 7.99, 12.17], [4.0, 9.99, 13.6], [4.0, 5.99, 13.6], [2.0, 9.99, 15.01], [2.0, 5.99, 15.01], [5.99, 7.99, 16.42], [2.0, 7.99, 16.42], [4.0, 4.0, 17.85], [4.0, 7.99, 17.85], [4.0, 9.99, 19.27], [4.0, 5.99, 19.27], [2.0, 9.99, 20.68], [2.0, 5.99, 20.68], [5.99, 7.99, 22.1], [2.0, 7.99, 22.1], [-3.98, 11.97, 23.52], [4.01, 8.0, 23.52], [4.04, 10.01, 24.97], [4.09, 5.99, 24.89], [1.91, 10.0, 26.14], [2.09, 5.73, 26.23], [6.21, 7.98, 28.05], [1.93, 7.88, 27.36], [3.93, 8.12, 28.71], [-0.0, 7.99, 7.78], [0.0, 13.7, 7.83], [-0.0, 10.27, 7.83], [-2.0, 13.98, 9.32], [-2.0, 9.99, 9.32], [2.0, 11.98, 10.76], [-2.0, 11.99, 10.76], [0.0, 7.99, 12.17], [0.0, 11.99, 12.17], [0.0, 13.99, 13.6], [0.0, 9.99, 13.6], [-2.0, 13.99, 15.01], [-2.0, 9.99, 15.01], [2.0, 11.99, 16.42], [-2.0, 11.99, 16.42], [0.0, 7.99, 17.85], [0.0, 11.99, 17.85], [0.0, 13.99, 19.27], [0.0, 9.99, 19.27], [-2.0, 13.99, 20.68], [-2.0, 9.99, 20.68], [2.0, 11.99, 22.1], [-2.0, 11.99, 22.1], [-0.0, 7.96, 23.49], [-0.01, 12.01, 23.49], [-0.02, 13.96, 24.95], [-0.11, 9.99, 24.85], [6.0, 6.04, 26.46], [-2.02, 10.18, 26.38], [2.02, 11.9, 27.69], [-2.31, 12.06, 27.9], [-0.13, 12.3, 28.73], [5.8, 7.3, 52.7], [7.84, 7.92, 51.31], [4.22, 8.87, 51.46], [1.66, 14.1, 50.91], [5.76, 10.0, 49.76], [0.17, 12.92, 49.23], [3.98, 11.78, 49.23], [6.37, 6.72, 48.58], [2.45, 10.64, 47.52], [-0.07, 15.83, 46.91], [4.2, 8.89, 46.83], [1.71, 14.06, 46.35], [5.7, 10.06, 45.12], [0.21, 12.89, 44.63], [3.92, 11.83, 44.55], [6.42, 6.66, 44.07], [2.42, 10.65, 42.84], [-0.07, 15.83, 42.36], [4.2, 8.89, 42.29], [1.71, 14.06, 41.8], [5.7, 10.06, 40.57], [0.21, 12.89, 40.08], [3.92, 11.83, 40.01], [6.42, 6.66, 39.53], [2.42, 10.65, 38.29], [-0.07, 15.83, 37.81], [4.2, 8.89, 37.74], [1.71, 14.06, 37.26], [5.7, 10.06, 36.02], [0.21, 12.89, 35.54], [3.88, 11.78, 35.49], [6.46, 6.7, 34.95], [2.23, 10.75, 33.84], [-0.07, 15.9, 33.23], [3.98, 8.87, 33.01], [1.68, 14.24, 32.38], [5.58, 10.08, 31.44], [-0.23, 13.46, 30.82], [3.67, 11.86, 31.13], [2.85, 10.35, 29.4], [3.14, 4.63, 52.7], [5.18, 5.25, 51.31], [1.55, 6.21, 51.46], [-1.0, 11.44, 50.91], [3.09, 7.33, 49.76], [-2.49, 10.26, 49.23], [1.31, 9.12, 49.23], [3.71, 4.06, 48.58], [-0.22, 7.98, 47.52], [-2.73, 13.16, 46.91], [1.54, 6.23, 46.83], [-0.95, 11.39, 46.35], [3.04, 7.4, 45.12], [-2.45, 10.22, 44.63], [1.26, 9.16, 44.55], [3.76, 4.0, 44.07], [-0.24, 7.99, 42.84], [-2.73, 13.16, 42.36], [1.54, 6.23, 42.29], [-0.95, 11.39, 41.8], [3.04, 7.4, 40.57], [-2.45, 10.22, 40.08], [1.26, 9.16, 40.01], [3.76, 4.0, 39.53], [-0.24, 7.99, 38.29], [-2.73, 13.16, 37.81], [1.54, 6.23, 37.74], [-0.95, 11.39, 37.26], [3.04, 7.4, 36.02], [-2.45, 10.22, 35.54], [1.2, 9.11, 35.45], [3.79, 4.06, 35.04], [-0.36, 8.06, 33.71], [5.2, 5.27, 33.3], [1.45, 6.25, 32.82], [-1.07, 11.57, 32.44], [2.77, 7.67, 31.2], [-2.67, 10.48, 30.96], [0.87, 9.25, 30.59], [0.1, 7.4, 28.92], [0.48, 1.97, 52.7], [2.51, 2.59, 51.31], [-1.11, 3.54, 51.46], [-3.67, 8.77, 50.91], [0.43, 4.67, 49.76], [-5.15, 7.6, 49.23], [-1.35, 6.45, 49.23], [1.04, 1.39, 48.58], [-2.88, 5.31, 47.52], [-5.4, 10.5, 46.91], [-1.12, 3.56, 46.83], [-3.62, 8.73, 46.35], [0.37, 4.74, 45.12], [-5.11, 7.56, 44.63], [-1.41, 6.5, 44.55], [1.09, 1.34, 44.07], [-2.91, 5.32, 42.84], [-5.4, 10.5, 42.36], [-1.12, 3.56, 42.29], [-3.62, 8.73, 41.8], [0.37, 4.74, 40.57], [-5.11, 7.56, 40.08], [-1.41, 6.5, 40.01], [1.09, 1.34, 39.53], [-2.91, 5.32, 38.29], [-5.4, 10.5, 37.81], [-1.12, 3.56, 37.74], [-3.62, 8.73, 37.26], [0.37, 4.74, 36.02], [-5.11, 7.56, 35.54], [-1.41, 6.5, 35.39], [1.12, 1.36, 34.99], [-3.01, 5.36, 33.75], [2.57, 2.63, 33.36], [-1.19, 3.54, 33.16], [-3.54, 8.97, 32.7], [-0.11, 4.95, 31.4], [-5.29, 8.18, 31.05], [-1.86, 6.58, 31.15], [-3.31, 5.38, 29.48]], "largest_force_eV_per_A": 0.048}, "notes_on_the_results": {"warnings": ["AlGaAs₂'s bare levels, and so the dipole, are those of its partly filled plane, and may be far from a real surface's. So may the line-up, where the crystals hardly bond.", "Alone, the slab of AlGaAs₂ has rearranged, moving an atom of Ga by 1.2 Å. Its bare levels are that slab's, and the work is measured against it.", "The calculated cell of GeSe differs in shape from its measured one by over 5%, so the fit and the strains may not be the real crystal's."]}, "run_times": ["structure search with the learned potential PET-MAD and D3 (248 atoms): 581 s on 16 vCPUs (AMD EPYC).", "r²SCAN+rVV10 potentials and edges of a bulk crystal in our DFT code, 2 runs (4 to 8 atoms): 7 s each on 16 vCPUs (AMD EPYC, Intel Xeon).", "HSE06 band edges of a bulk crystal in our DFT code, 2 runs (4 to 8 atoms): 9 to 10 s each on 16 vCPUs (AMD EPYC).", "r²SCAN+rVV10 relaxation of a slab in our DFT code, 3 runs (120 to 248 atoms): 242 to 826 s each on 16 vCPUs (Intel Xeon).", "r²SCAN+rVV10 single point of a slab in our DFT code, 3 runs (120 to 248 atoms): 83 to 404 s each on 16 vCPUs (AMD EPYC, Intel Xeon)."]}